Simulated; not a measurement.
{"formula": "GeBr2", "space_group": "Cmce", "property": "electric field gradients and quadrupole couplings", "method": {"name": "r²SCAN+rVV10", "program": "dft", "known_error": "In our tests on 74 crystals, 83 quadrupole couplings of various elements lay typically 10% from the measured ones, and within 25% four times in five, though small ones can be far off."}, "notes": ["The gradients are for atoms at rest. Vzz is the tensor's principal value of largest size. A coupling is the size of eQVzz/h, for the isotope's tabulated quadrupole moment Q (Stone, IAEA, INDC(NDS)-0833, 2021).", "The remaining notes are on the crystal's structure and ground state.", "The gap of a halide in r²SCAN+rVV10 is typically 25 to 35% too narrow, by our tests."], "caution": "Some of these results are doubtful; see the notes after them.", "values": {"sites": {"Ge": {"Vzz_1e21_V_per_m2": 0.63, "asymmetry": 0.08, "isotope": "73Ge", "quadrupole_coupling_size_MHz": 3.01, "highest_NQR_line_MHz": 0.501}, "Br": {"Vzz_1e21_V_per_m2": 0.64, "asymmetry": 0.88, "Vzz_axis": "at 40° to its shortest bond (to Ge)", "isotope": "79Br", "quadrupole_coupling_size_MHz": 4.81, "highest_NQR_line_MHz": 2.7}}}, "structure": {"cell": {"a": 4.007, "b": 6.86, "c": 12.919}, "sites": [["Ge", "4a", 0, 0, 0], ["Br", "8f", 0, 0.1653, 0.3749]], "relaxed_in": "r²SCAN+rVV10", "starting_structure": "a guess, made by putting other elements into another crystal's structure, and relaxing or resizing it with learned potentials"}, "ground_state": {"method": "r²SCAN+rVV10", "program": "dft", "energy_above_hull_meV_per_atom": 20, "magnetic_order": "none"}, "notes_on_the_results": {"notes": ["By Löwdin's projections, Br's p orbital along the axis of Vzz holds 1.76 electrons, and the two across it 1.74 each on average. These counts move charge from anions to cations, so they compare only between sites with like neighbours, and to about 0.03 electron. In our tests an imbalance of under 0.2 electron followed the gradient poorly.", "Where the asymmetry is near 1, Vzz's sign and axis say little.", "The remaining notes are on the crystal's structure and ground state.", "The crystal lies 20 meV per atom above another structure of this formula, one from the Materials Project in space group P2_1/c, whose strongest bonds, judged by their lengths, form chains."]}, "run_times": {"this_property": ["r²SCAN+rVV10 single point with electric field gradients (6 atoms, 300 k-points): 7 s on 4 vCPUs (AMD EPYC).", "r²SCAN+rVV10 single point (6 atoms, 300 k-points): 19 s on 4 vCPUs (Intel Xeon).", "Together these used 1.7 vCPU-minutes."]}}